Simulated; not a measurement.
{"formula": "Rb3CoF6", "space_group": "P-1", "property": "relaxed structure and formation energy", "method": {"name": "r²SCAN+U (U = 2.3 eV on Co)", "program": "dft", "known_error": "On oxides and halides with a U in our tests, it missed measured formation enthalpies by 0.03 eV per atom and volumes by 1% on average. Its competing phases and elements may have used any of our builds. Put on one zero, their energies agreed within 0.13 meV per atom in nine of ten, but about one magnetic run in fifty ended in another state."}, "notes": ["A learned potential took the relaxation's first steps, and DFT finished it. No distortion of lower symmetry was looked for, except any that an order of spins or orbitals brings, so the crystal may be unstable against one.", "The hull is built from a list of measured and predicted phases of these elements, in the same method. Most of those were relaxed by a learned potential and then loosely by DFT, which in a few left the potential's cell as it was.", "The energies of the metals with a U, and of O₂, F₂ and Cl₂, each have a shift that is fitted to measured formation enthalpies.", "In our tests on fluorides of Cr and Co, the method favoured the metal's higher valence by about 0.2 eV per metal atom, which bears on the energy above the hull.", "A label such as Rb1 counts that element's sites, in the structure's order.", "The formation energy is relative to bcc Rb, Co's fitted energy and F₂'s fitted energy.", "Its gap is called direct or indirect in the zone of the magnetic cell, which is twice as large as the crystal's primitive cell and folds its bands.", "In our tests on five chlorides and bromides, the gap in r²SCAN with a U was up to 1.5 eV too narrow. We have tested no fluoride, whose gap may be several eV too narrow.", "r²SCAN+U can choose the wrong magnetic order, or give one to a crystal that really has none."], "caution": "Some of these results are doubtful; see the notes after them.", "structure": {"cell": {"a": 6.128, "b": 6.237, "c": 6.475, "alpha": 61.3, "beta": 62.27, "gamma": 61.78}, "sites": [["Rb", "1a", 0, 0, 0], ["Rb", "2i", 0.255, 0.2381, 0.2652], ["Co", "1h", 0.5, 0.5, 0.5], ["F", "2i", 0.2257, 0.3588, 0.6507], ["F", "2i", 0.2808, 0.7593, 0.6641], ["F", "2i", 0.3793, 0.7335, 0.2168]], "relaxed_in": "r²SCAN+U (U = 2.3 eV on Co)", "before_relaxation": {"source": "a calculated one from the Open Quantum Materials Database", "space_group": "P-1", "cell": {"a": 6.008, "b": 6.019, "c": 6.2, "alpha": 61.41, "beta": 62.02, "gamma": 61.23}, "sites": [["Rb", "1a", 0, 0, 0], ["Rb", "2i", 0.2535, 0.2452, 0.2589], ["Co", "1h", 0.5, 0.5, 0.5], ["F", "2i", 0.2372, 0.3423, 0.6668], ["F", "2i", 0.2769, 0.7562, 0.6649], ["F", "2i", 0.3625, 0.7179, 0.2248]]}}, "values": {"formation_energy_eV_per_atom": -2.726, "energy_above_hull_meV_per_atom": 0, "band_gap_eV": 2.63, "gap_is_direct": true, "least_direct_gap_eV": 2.63, "density_g_per_cm3": 3.92, "volume_Å3_per_atom": 18.19, "magnetic_order": "antiferromagnetic", "kind_of_order_is_decided_in_this_method": false, "net_moment_μB_per_formula_unit": 0.0, "dimensions_of_bonding": 3, "is_polar": false, "nearest_neighbours_Å": {"Co–F": 1.9, "Rb–F": 2.68}, "neighbours": {"Rb1": "6 F (4 at 2.68 and 2 at 2.70 Å) [RbF₆ octahedron, angles 83 to 97°]", "Rb2": "8 F at 2.84 to 3.36 Å [2 more F at 3.57 to 3.67 Å]", "Co": "6 F (2 at 1.90, 2 at 1.93 and 2 at 1.95 Å) [CoF₆ octahedron]", "F1": "1 Co at 1.90 Å and 3 Rb (1 at 2.68, 1 at 2.84 and 1 at 2.85 Å)", "F2": "1 Co at 1.95 Å and 4 Rb (1 at 2.68, 1 at 2.85 and 2 at 3.09 Å)", "F3": "1 Co at 1.93 Å and 4 Rb at 2.70 to 3.36 Å"}, "shortest_distances_of_other_pairs_Å": {"Rb–Co": 3.75, "Rb–Rb": 3.84}, "lowest_mixture_of_other_formulas": [{"formula": "Rb2CoF5", "space_group": "P4/mmm", "share_of_atoms": 0.8, "formation_energy_eV_per_atom": -2.669, "structure_is_by_analogy": true}, {"formula": "RbF", "space_group": "Fm-3m", "share_of_atoms": 0.2, "formation_energy_eV_per_atom": -2.881, "structure_is_from": "the Materials Project"}], "energy_above_that_mixture_meV_per_atom": -14}, "notes_on_the_results": {"notes": ["The lowest orders that were compared lie within 1 meV per magnetic atom of each other, so in this method the crystal would order only below about 10 K, if at all, unless other pairs of spins couple more strongly.", "Another structure of this formula, one from the Materials Project in space group Immm, lies 15 meV per atom above the crystal.", "The magnetic order is undecided, since the lowest states are too close to rank with confidence.", "The gap depends on the order: in r²SCAN+U and on the same k-points, another state, with a net moment of 4.0 μB per formula unit, has a gap that is 0.06 eV narrower.", "Occupations of the d shells' natural orbitals, out of 1 for each spin, with U = 2.3 eV on Co: Co, majority 1.00 × 3, 0.99 × 2 and minority 1.00, 0.28, 0.23, 0.10 × 2.", "The electrons with a U may settle in several states, and this is the lowest that a search found in this cell."]}, "run_times": {"relaxation_and_ground_state": ["The learned potential PET-OMat, first guess at the structure, which DFT may not use (10 atoms): 10 s on 4 vCPUs (AMD EPYC).", "r²SCAN+U single point, 7 runs: from 10 s (10 atoms, 48 k-points, light settings) to 60 s (20 atoms, 18 k-points, spin-polarised, light settings) on 4 vCPUs (Intel Xeon), summing to 3.5 min.", "r²SCAN+U single point, 18 runs (spin-polarised): from 10 s (10 atoms, 5×5×5 k-mesh, light settings) to 68 s (20 atoms, 108 k-points) on 16 vCPUs, summing to 8.7 min.", "r²SCAN+U search for the lowest filling of the orbitals, 3 runs (spin-polarised, light settings): from 52 s to 6.5 min (both of those: 10 atoms, 3×3×3 k-mesh) on 4 vCPUs (Intel Xeon), summing to 13 min.", "r²SCAN+U relaxation, 4 runs: from 7 s (10 atoms, 48 k-points, 8 steps) to 51 s (20 atoms, 24 k-points, spin-polarised, 8 steps) on 16 vCPUs, summing to 88 s.", "r²SCAN+U relaxation, unconverged, 2 runs (spin-polarised, 30 steps): 2.1 min (10 atoms, 48 k-points) and 2.9 min (20 atoms, 24 k-points) on 16 vCPUs (Intel Xeon).", "r²SCAN+U single point with band energies, 2 runs (20 atoms, 108 k-points, spin-polarised): 45 s (bands at 67 k-points) and 93 s (bands at 134 k-points) on 16 vCPUs (Intel Xeon).", "Together these used 5.8 vCPU-hours."]}}